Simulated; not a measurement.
{"formula": "YV2Si2", "space_group": "I4/mmm", "property": "plasma frequency and Fermi velocity", "method": {"name": "r²SCAN", "program": "The DFT code and BoltzTraP2 26.3.1", "known_error": "In our tests on 28 metals, its plasma frequencies missed the measured ones by 13% in the median and were mostly too high, most of all in the magnets Fe and FeSn, at 1.7 and 2.6 times the measured."}, "notes": ["BoltzTraP2 interpolated the bands from 210 irreducible k-points. The sums over the Fermi surface are at 300 K, without spin–orbit coupling. The plasma frequency is Drude's, unscreened. All electrons are taken to have one mean free path λ, which isn't calculated. Correlations that make electrons heavier are left out.", "These are the figures of the magnetic order that is given, and can change much with that order."], "caution": "The crystal's structure or ground state is in some doubt; see the notes after the results.", "structure": {"cell": {"a": 3.858, "c": 11.189}, "sites": [["Y", "2a", 0, 0, 0], ["V", "4d", 0, 0.5, 0.25], ["Si", "4e", 0, 0, 0.3917]], "relaxed_in": "r²SCAN", "starting_structure": "a calculated one from the Alexandria database"}, "values": {"plasma_frequency_eV": 3.04, "rms_fermi_velocity_1e5_m_per_s": 3.95, "resistivity_times_mean_free_path_1e-16_ohm_m2": 21.6, "lowest_plasma_frequency_eV": 1.4, "highest_plasma_frequency_eV": 3.58, "resistivity_times_mean_free_path_along_best_axis_1e-16_ohm_m2": 15.8, "resistivity_times_mean_free_path_along_worst_axis_1e-16_ohm_m2": 82.5}, "ground_state": {"method": "r²SCAN", "program": "dft", "energy_above_hull_meV_per_atom": 37, "magnetic_order": "antiferromagnetic"}, "notes_on_the_results": {"notes": ["The plasma frequency is 3.58 eV in the ab plane and 1.40 along c, with a root mean square of 3.04. On their own k-mesh, these sums have 0.38 states per eV and atom at the Fermi level.", "The resistivity times λ is 15.8 × 10⁻¹⁶ Ω m² in the ab plane and 82.5 along c, with a harmonic mean of 21.6.", "The remaining notes are on the crystal's structure and ground state.", "Only some starts reach its moments, and DFT often gives such a metal moments that the real one lacks, so this one's may not be real."]}, "run_times": {"this_property": ["r²SCAN single point with band energies (5 atoms, 972 k-points, bands at 89 k-points, spin-polarised): 17 s on 4 vCPUs (AMD EPYC).", "r²SCAN single point with band energies, 2 runs (5 atoms, 972 k-points, spin-polarised): 12 s (bands at 210 k-points) and 15 s (bands at 320 k-points) on 16 vCPUs (AMD EPYC).", "BoltzTraP2, band interpolation and Boltzmann transport, 2 runs (5 atoms, 8 bands): 4 s (89 irreducible k-points) and 4 s (210 irreducible k-points) on 4 vCPUs (Intel Xeon).", "Together these used 8.9 vCPU-minutes."]}}